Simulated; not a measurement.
{"formula": "Co2ZnAl", "space_group": "P4/mmm", "property": "Bader charges", "method": {"name": "r²SCAN, with Bader's analysis of the density", "program": "our DFT code", "known_error": "In our tests on over 100 crystals, our DFT code's and VASP's mean charges of an element differed by 0.01 e in the median, and by about 0.3 e at most, in perchlorates, where our DFT code's match a calculation with all the electrons."}, "notes": ["A Bader charge is not an oxidation state: in a salt it's usually smaller, and in an alloy it also counts how the atoms share the space.", "Our own script averages the atoms' charges, and gives any maximum of the density on a bond between two like atoms of a non-metal or metalloid to those atoms.", "Electrons between the atoms, as in an electride, count as an atom's unless the density has a maximum there.", "The remaining notes are on the crystal's structure and ground state.", "r²SCAN puts the magnetic metals Cr, Fe and Co too low in energy beside many of their compounds, so one that has been made can seem unstable, most of all where that element is among its competing phases.", "r²SCAN can give a metal moments that are too large, or that the real one lacks, and can choose the wrong order."], "caution": "The crystal's structure or ground state is in some doubt; see the notes after the results.", "values": {"mean_charges_e": {"Co": -0.97, "Zn": 0.1, "Al": 1.85}, "mean_basin_volumes_Å3": {"Co": 14.7, "Zn": 11.2, "Al": 5.8}}, "structure": {"cell": {"a": 4.069, "c": 2.808}, "sites": [["Co", "2e", 0, 0.5, 0.5], ["Zn", "1a", 0, 0, 0], ["Al", "1c", 0.5, 0.5, 0]], "relaxed_in": "r²SCAN", "starting_structure": "a calculated one from the Alexandria database"}, "ground_state": {"method": "r²SCAN", "program": "our DFT code", "energy_above_hull_meV_per_atom": 102, "magnetic_order": "antiferromagnetic"}, "notes_on_the_results": {"notes": ["The remaining notes are on the crystal's structure and ground state.", "Another structure of this formula, one built by analogy with a form of Rh₂ZnAl, in space group Fm-3m, lies 6 meV per atom below the crystal.", "In its magnetic order, a distortion strains the crystal by up to 2.6%, which is averaged out in the structure that is given."]}, "run_times": {"this_property": ["Our DFT code, r²SCAN single point with Bader charges (8 atoms, 2,304 k-points, spin-polarised): 52 s on 16 vCPUs (Intel Xeon)."]}}